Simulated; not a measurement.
{"formula": "BaF", "space_group": "R-3m", "property": "orbital make-up of the electronic states", "method": {"name": "r²SCAN, with Löwdin's projections of the states", "program": "our DFT code", "known_error": "In our tests on 61 crystals, our DFT code and VASP agreed within 0.05 eV on a centre and 1 point on a share nine times in ten, but another choice of orbitals often changes a share by 10 to 60% of itself, and typically moves a centre by 0.1 eV, or by 0.3 for an early metal's d and 0.7 for a metal's p."}, "notes": ["Our DFT code projects the states on free atoms' orbitals, made orthogonal by Löwdin's method, and our own script averages over energy, so counts and shares are approximate.", "A shell's centre is the mean energy of the middle 80% of its filled states, over all its element's atoms, and its marks are the means around their 10% and 90% points. Its count includes its share of the bonds, so a formally empty shell has one too.", "What a shell has below the lowest energy that is counted, as in the 2s bands of N, O and F, is left out, so its count can be short.", "Energies are from the Fermi level, and states are counted down to −12 eV, or −17 for Ba 5p. A shell may have gaps between its marks, so its centre is a mean and needn't be a level. Weight in a distant band can pull a mark far out, and the centre too.", "Densities of states are of both spins, and are converged to about 5%, except beside narrow peaks and in dips. Those at the Fermi level are averaged over about 0.1 eV, so beside a steep edge they take in its tail.", "The rest of the states lies in shells that aren't named, such as most elements' outer s, or in no orbital, as between the atoms. Most metals' empty p shells aren't projected on, so their neighbours' counts and shares take in part of that weight.", "The empty d shell of Ba is projected on for the shares, and not for the counts.", "The d shell of Ba is wide enough to take in part of the neighbours' states, so its weight at the Fermi level can be too high.", "These states are calculated without spin–orbit coupling, which would split Ba 5p."], "structure": {"cell": {"a": 4.479, "c": 20.911}, "sites": [["Ba", "3a", 0, 0, 0], ["Ba", "3b", 0, 0, 0.5], ["F", "6c", 0, 0, 0.1256]], "relaxed_in": "r²SCAN", "starting_structure": "a calculated one from the Alexandria database"}, "values": {"filled_shells": {"Ba 5p": {"electrons_per_atom": 6.0, "centre_eV": -14.7, "lower_mark_eV": -15.0, "upper_mark_eV": -14.5}, "F 2p": {"electrons_per_atom": 5.7, "centre_eV": -7.1, "lower_mark_eV": -7.6, "upper_mark_eV": -6.7}}, "states_at_the_fermi_level_per_eV_per_atom": 0.57, "mean_states_per_eV_per_atom_in_ranges_from_the_fermi_level": {"−1.5 to 0 eV": 0.28, "−0.3 to 0 eV": 0.33, "0 to 0.3 eV": 0.72, "0 to 1.5 eV": 0.7}, "shares_at_the_fermi_level_percent": {"Ba 5d": 83, "F 2p": 3, "the rest": 14}, "states_at_the_fermi_level_per_eV_per_atom_of_its_element": {"Ba 5d": 0.94, "F 2p": 0.032}}, "ground_state": {"method": "r²SCAN", "program": "our DFT code", "energy_above_hull_meV_per_atom": 90, "magnetic_order": "none"}, "notes_on_the_results": {"notes": ["Within 1.5 eV of the Fermi level the density of states, per eV and atom and averaged over about 0.1 eV, is highest (1.15) at +0.90 eV. It stays above half of that from +0.68 to +1.18 eV. Within 1.5 eV of the Fermi level it is lowest (0.13) at the lower end of that range."]}, "run_times": {"this_property": ["Our DFT code, r²SCAN single point with density of states, 2 runs (4 atoms, 9×9×9 k-mesh, 17×17×17 k-mesh for the density of states): 13 to 20 s each on 16 vCPUs (AMD EPYC).", "Of these, the runs added for the analysis of the shells (methods run: r²SCAN) used 5.3 vCPU-minutes.", "Of these, the runs added for the analysis of the Fermi level (methods run: r²SCAN) used 3.5 vCPU-minutes.", "A calculation may also rest on runs that weren't added for it."]}}